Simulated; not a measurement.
{"formula": "ScInO3", "space_group": "Pnma", "property": "elastic stiffness", "method": {"name": "r²SCAN, from the stresses under small strains with the atoms relaxed, at 0 K", "program": "dft", "known_error": "In our tests of r²SCAN on semiconductors and insulators without moments, the bulk modulus was typically 6% from the measured one (167 crystals), and the shear modulus 4%, mostly too high (57)."}, "notes": ["The remaining notes are on the crystal's structure and ground state.", "The gap in r²SCAN is typically 20 to 30% too narrow, by our tests."], "caution": "Some of these results are doubtful; see the notes after them.", "structure": {"cell": {"a": 5.539, "b": 8.197, "c": 5.263}, "sites": [["Sc", "4c", 0.0527, 0.25, 0.4791], ["In", "4a", 0, 0, 0], ["O", "4c", 0.4036, 0.25, 0.6642], ["O", "8d", 0.1839, 0.5872, 0.6797]], "relaxed_in": "r²SCAN", "starting_structure": "a guess, made by putting other elements into a known structure and scaling its cell"}, "values": {"bulk_modulus_GPa": null, "shear_modulus_GPa": null, "young_modulus_GPa": null, "poisson_ratio": null, "elastically_stable": null, "elastic_constants_GPa": null, "density_g_per_cm3": 5.78}, "ground_state": {"method": "r²SCAN", "program": "dft", "energy_above_hull_meV_per_atom": 141, "magnetic_order": "none"}, "notes_on_the_results": {"notes": ["A strain of about 1% moves atoms by up to 0.30 Å, too far for the stresses to be taken as linear in it, so there are no reliable elastic constants. The crystal is very soft along that motion, or unstable. Atoms of the site O2, counting that element's sites in the structure's order, move furthest, one of them roughly along [01−1], under the strain ε₁ = +1%, ε₄ = +1.5% (x along a and y in the plane of a and b).", "A linear fit to the stresses all the same gives, in GPa, C₁₁ = 267, C₁₂ = 171, C₁₃ = 26.7, C₂₂ = 166, C₂₃ = 142, C₃₃ = 257, C₄₄ = 23.4, C₅₅ = 52.6, C₆₆ = 55.8 (atoms relaxed under strains of about 1%, x along a and y in the plane of a and b). By those the crystal would be mechanically unstable. These numbers may be far off, and don't count as results.", "The remaining notes are on the crystal's structure and ground state.", "Another structure of this formula, one from OQMD in space group R-3, lies 103 meV per atom below the crystal."]}, "run_times": {"this_property": ["r²SCAN relaxation in a fixed cell for the elastic constants, 6 runs (20 atoms, 72 k-points): from 15 s (4 steps) to 29 s (8 steps) on 16 vCPUs (AMD EPYC), summing to 2.1 min."]}}